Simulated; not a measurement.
{"formula": "SrPt4In", "space_group": "F-43m", "property": "electric field gradients and quadrupole couplings", "method": {"name": "r²SCAN", "program": "dft", "known_error": "These runs use's own PAW data, which differ from the ground state's."}, "notes": ["The gradients are for atoms at rest. Vzz is the tensor's principal value of largest size.", "Spin–orbit coupling is left out, which can move the gradients at and beside Pt and In. In our tests it moved some heavy elements' by next to nothing, and Bi's in Bi₂Se₃ by over half.", "We haven't compared a gradient at Pt with measurement, so the known error doesn't cover it."], "structure": {"cell": {"a": 7.684}, "sites": [["Sr", "4a", 0, 0, 0], ["Pt", "16e", 0.6244, 0.6244, 0.6244], ["In", "4c", 0.25, 0.25, 0.25]], "relaxed_in": "r²SCAN", "starting_structure": "a calculated one from the Alexandria database"}, "values": {"sites": {"Sr": {"Vzz_1e21_V_per_m2": 0.0}, "Pt": {"Vzz_1e21_V_per_m2": -26.3, "asymmetry": 0.0, "Vzz_axis": "along ⟨111⟩"}, "In": {"Vzz_1e21_V_per_m2": 0.0}}}, "ground_state": {"method": "r²SCAN", "program": "dft", "energy_above_hull_meV_per_atom": 49, "magnetic_order": "none"}, "notes_on_the_results": {"notes": ["Among the atoms of Pt, Vzz lies along 4 different directions.", "By Löwdin's projections in the DFT code, Pt's d orbitals hold 9.00 electrons, and dxy + dx²−y² − (dxz + dyz)/2 − dz² is +0.19, with z along the axis of Vzz. These counts move charge from anions to cations, so they compare only between sites with like neighbours, and to about 0.03 electron. A positive imbalance makes Vzz more positive, but uneven p orbitals, which aren't counted, often outweigh it.", "The gradient at Pt is what is left of large parts that cancel."]}, "run_times": {"this_property": ["r²SCAN single point with electric field gradients (6 atoms, 15×15×15 k-mesh): 61 s on 4 vCPUs (Intel Xeon).", "r²SCAN single point with electric field gradients on a coarser k-mesh as a check (6 atoms, 12×12×12 k-mesh): 18 s on 4 vCPUs (Intel Xeon).", "r²SCAN single point (6 atoms, 9×9×9 k-mesh): 11 s on 4 vCPUs (AMD EPYC).", "Together these used 6.0 vCPU-minutes."]}}